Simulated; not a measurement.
{"material": "amorphous Sb₃₂Te₆₂Se₆", "family": "selector and phase-change alloys", "design": {"base": "Te", "second": "Se", "second_percent": 6, "third": "Sb", "third_percent": 32, "fourth": null, "fourth_percent": 0}, "nominal_atomic_percent": {"Sb": 32.0, "Se": 6.0, "Te": 62.0}, "method": "A learned potential (a NEP) cooled 6 melts of about 100 atoms (starting temperature 1200 K) at 0.7 to 6.3 K/ps, under 0.3 GPa, and another, PET-MAD, annealed them. r²SCAN+rVV10 then relaxed each glass's atoms and volume at 0 K. The melts were cooled under a load, which was chosen to bring six trial glasses near their measured densities. So fast a quench leaves more disorder than a real glass has, and the composition may really crystallise or unmix. The cells were relaxed in r²SCAN+rVV10 at one k-point, without spin, first by VASP and then more tightly by our DFT code, which moved a cell's atoms by up to 0.85 Å. The density, the neighbours, the spectrum and HSE06's levels are our DFT code's, of the cells as it left them. The moduli, the formation energy and any dielectric constant are VASP's, of the cells as VASP had left them. A cell counts as relaxed if no force is over 0.15 eV/Å. A learned potential proposes how the ions follow a strain or a field, and directions in which it slides are pinned. That can leave one cell's modulus a fifth too high. The moduli are Voigt's averages, an upper bound. Neighbours are counted within 0.4 Å of the sum of their covalent radii but not across four-membered rings, and their means are over the atoms. The mean bond length averages each kind of bond's median. The formation energy is from the elements' crystals and molecules, whose runs had their own cutoff and k-meshes, with no correction. The electrons' responses are plain r²SCAN's. The spectrum is our DFT code's, of independent electrons on a 2×2×2 mesh, with the empty bands raised by HSE06's shift. Tauc's line is fitted where α is 100,000 to 400,000 per cm. The index is at 1550 nm, from that spectrum alone. The index leaves out the defects' absorption, below the Tauc gap or under 0.25 eV in r²SCAN. From that cut up to the foot of the range of Tauc's fit, or to 0.2 eV above the cut if that is higher, ε₂ is capped by a curve of Tauc's form, (1 − cut/E)², which is scaled to meet the spectrum there, so that ε₂ falls to zero with no step. That shape is a choice. The index's standard error holds the cut and the cap still. A nearly gapless cell's index can be a fifth from the others'. The gap between a cell's HSE06 levels is left out where its gap at Γ in r²SCAN+rVV10 is under 0.25 eV, as such a cell may have a lower state with spin. In plain r²SCAN the mean gap of the cells whose HSE06 gaps are given is 0.54 eV at Γ, but 0.33 eV on the spectrum's mesh, so a gap at Γ can overstate a cell's band gap.", "check_against_measurements": {"summary": "Against measurements on chalcogenide films and glasses, this method's mean error, and its root-mean-square error in a change, were: density 3% low and 4% (32 cases, and 1 with no value); Young's modulus 14% low and 20% (32 cases); index 7% high and 11% (18 cases); dielectric constant κ 4% high and 24% (8 cases, and 2 with no value); Tauc gap 22% low and 29% (27 cases). Over amorphous materials of all sorts, they were 1% high and 2% for 50 bond lengths, and 1% high and 13% for 53 coordination numbers. Between like materials the Tauc gap did no better than predicting no change. There were too few cases to judge dielectric constant κ. No formation energy or thermal conductivity was compared. The check didn't have the cap on the spectrum, or our DFT code's relaxation, spectra and levels, so the errors with those are untested.", "properties": {"density": {"bar": "met", "least_change_taken_as_resolved": "10%"}, "Young's modulus": {"bar": "missed, with an error in a change of 20%, against a bar of 13% and 44% for predicting no change", "least_change_taken_as_resolved": "22%"}, "refractive index": {"bar": "missed, with an error in a change of 11%, against a bar of 3.5% and 22% for predicting no change", "least_change_taken_as_resolved": "13%"}, "mean bond length": {"bar": "missed, with an error in a change of 2.7% among films, against a bar of 2% and 22% for predicting no change", "least_change_taken_as_resolved": "4%"}, "mean coordination number": {"bar": "missed, with an error in a change of 13% (15% among films), against a bar of 10% and 69% for predicting no change", "least_change_taken_as_resolved": "17%"}}, "failed": {"Tauc gap, between like materials": "an error in a change of 29%, against a bar of 9% and 24% for predicting no change"}}, "density_g_per_cm3": {"mean": 5.797, "standard_error": 0.029, "cells": 6}, "youngs_modulus_gpa": null, "refractive_index": {"mean": 4.848, "standard_error": 0.081, "cells": 6}, "tauc_gap_ev": {"mean": 0.682, "standard_error": 0.022, "cells": 6}, "mean_coordination": {"mean": 2.573, "standard_error": 0.03, "cells": 6}, "mean_bond_length_angstrom": {"mean": 2.856, "standard_error": 0.007, "cells": 6}, "formation_energy_ev_per_atom": {"mean": 0.003, "standard_error": 0.002, "cells": 6}, "reuss_lower_bound_on_youngs_modulus_gpa": null, "neighbours": {"Sb": {"Sb": {"number": 0.042, "median_distance_angstrom": 2.941}, "Se": {"number": 0.385, "median_distance_angstrom": 2.64}, "Te": {"number": 2.911, "median_distance_angstrom": 2.891}}, "Se": {"Sb": {"number": 2.056, "median_distance_angstrom": 2.64}, "Te": {"number": 0.139, "median_distance_angstrom": 2.741}}, "Te": {"Sb": {"number": 1.503, "median_distance_angstrom": 2.891}, "Te": {"number": 0.699, "median_distance_angstrom": 2.829}}}, "spectrum": {"note": "Near and below the gap it includes the defect states that so fast a quench leaves. There one cell's transition can dominate, and so coarse a mesh can exaggerate it.", "photon_energy_ev": [0.2, 0.7, 1.2, 1.7, 2.2, 2.7, 3.2, 3.7], "epsilon_2": [0.0, 4.026, 9.733, 18.274, 22.894, 22.028, 18.198, 13.993]}, "each_cells_hse06_gap_between_levels_at_gamma_ev": [0.881, 0.715, 1.039, null, null, 0.422], "hse06_shift_of_the_spectrum_ev": 0.263, "each_cells_refractive_index": [4.762, 4.808, 4.58, 4.842, 5.177, 4.903], "notes_on_the_results": {"why_null": "Values of youngs_modulus_gpa and reuss_lower_bound_on_youngs_modulus_gpa that aren't known to be sound are left out.", "remarks": ["5 of the 6 melts showed Bragg peaks at first, and ended amorphous only when cooled again, faster.", "Cell 1 gave no response to a field. As VASP had left it, its Born charges missed their sum rule by over 0.1 e an atom, as a stalled run's can, and it is left out.", "Cell 2 gave no response to a field. As VASP had left it, its Born charges missed their sum rule by over 0.1 e an atom, as a stalled run's can, and it is left out.", "Cell 3 gave no response to a field. The electrons didn't reach self-consistency.", "Cell 4 gave no response to a field. As VASP had left it, its gap in r²SCAN is under 0.25 eV, which is too narrow for a finite field.", "HSE06's highest filled and lowest empty levels at Γ may be a defect's.", "HSE06's shift is how much further apart it puts the six levels on each side of the gap, on average, than r²SCAN does.", "Tauc's line is fitted to the cells' mean r²SCAN spectrum of independent electrons, raised by HSE06's shift, where α is 100,000 to 400,000 cm⁻¹.", "The cells that have a spectrum have a mean density of 5.797 g/cm³.", "These cells' mean spectrum absorbs at the index's wavelength (α is about 40,000 cm⁻¹, before any cap), so that figure is the real part.", "The index depends on the place and the shape of its cut. With a linear ramp from 0.2 eV below the cut to 0.2 eV above it, in place of the cap, it would be 4.850."]}, "run_times": ["melt and quench on a learned NEP in LAMMPS, and an anneal on PET-MAD-S 1.6, 6 runs (100 atoms): 766 to 1,105 s each on 4 vCPUs (AMD EPYC, Intel Xeon).", "r²SCAN+rVV10 relaxation in our DFT code, 6 runs (100 atoms): 135 to 804 s each on 8 vCPUs (AMD EPYC, Intel Xeon).", "r²SCAN optical spectrum and HSE06 levels in our DFT code, 6 runs (100 atoms): 134 to 193 s each on 16 vCPUs (AMD EPYC)."]}